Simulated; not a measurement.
{"formula": "SrZrSb2", "space_group": "R-3m", "property": "plasma frequency and Fermi velocity", "method": {"name": "r²SCAN+rVV10", "program": "The DFT code and BoltzTraP2 26.3.1", "known_error": "In our tests on 28 metals, its plasma frequencies missed the measured ones by 13% in the median and were mostly too high, most of all in the magnets Fe and FeSn, at 1.7 and 2.6 times the measured."}, "notes": ["BoltzTraP2 interpolated the bands from 512 irreducible k-points. The sums over the Fermi surface are at 300 K, without spin–orbit coupling. The plasma frequency is Drude's, unscreened. All electrons are taken to have one mean free path λ, which isn't calculated. Correlations that make electrons heavier are left out."], "structure": {"cell": {"a": 4.283, "c": 22.653}, "sites": [["Sr", "3a", 0, 0, 0], ["Zr", "3b", 0, 0, 0.5], ["Sb", "6c", 0, 0, 0.2384]], "relaxed_in": "r²SCAN+rVV10", "starting_structure": "a calculated one from the Alexandria database"}, "values": {"plasma_frequency_eV": 2.37, "rms_fermi_velocity_1e5_m_per_s": 5.82, "resistivity_times_mean_free_path_1e-16_ohm_m2": 52.2, "lowest_plasma_frequency_eV": 1.96, "highest_plasma_frequency_eV": 2.56, "resistivity_times_mean_free_path_along_best_axis_1e-16_ohm_m2": 45.3, "resistivity_times_mean_free_path_along_worst_axis_1e-16_ohm_m2": 74.7}, "ground_state": {"method": "r²SCAN+rVV10", "program": "dft", "energy_above_hull_meV_per_atom": 0, "magnetic_order": "none"}, "notes_on_the_results": {"notes": ["The plasma frequency is 2.56 eV in the ab plane and 1.96 along c, with a root mean square of 2.37. On their own k-mesh, these sums have 0.19 states per eV and atom at the Fermi level.", "The resistivity times λ is 45.3 × 10⁻¹⁶ Ω m² in the ab plane and 74.7 along c, with a harmonic mean of 52.2."]}, "run_times": {"this_property": ["r²SCAN+rVV10 single point with band energies, 2 runs (4 atoms, 400 k-points): 9 s (bands at 80 k-points) and 11 s (bands at 208 k-points) on 4 vCPUs (AMD EPYC).", "r²SCAN+rVV10 single point with band energies, 3 runs (4 atoms, 400 k-points): from 7 s (bands at 320 k-points) to 8 s (bands at 512 k-points) on 16 vCPUs (AMD EPYC), summing to 22 s.", "BoltzTraP2, band interpolation and Boltzmann transport, 3 runs (4 atoms, 4 bands): from 4 s (80 irreducible k-points) to 7 s (512 irreducible k-points) on 4 vCPUs (AMD EPYC), summing to 16 s.", "Together these used 8.3 vCPU-minutes."]}}